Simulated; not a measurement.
{"property": "hyperfine couplings of a paramagnetic defect, as ESR and ENDOR would see them", "host": "Hf₀.₅Zr₀.₅O₂ in hafnia's polar orthorhombic form, with Hf and Zr in alternate (001) planes", "formula": "HfZrO4", "defect": "Al on a site of Hf next to N on a site of O", "symbol": "Al_Hf–N_O", "charge": 1, "spin_S": "1/2", "lies_on": "site 2 of O's 4 kinds (2 Hf and 1 Zr at a mean 2.11 Å in the crystal)", "method": "Every coupling is calculated by DFT, and not measured, in the plane-wave PAW program VASP 6.6.1 (a patched build), with the tensors as in Szász, Hornos, Marsman and Gali (Phys. Rev. B 88, 075202). Each is under its method's name: the screened hybrid HSE06; DD-PBE0, an unscreened hybrid with a share of 1/ε∞ = 0.205 of exact exchange (with ε∞ from r²SCAN in our DFT code); the meta-GGA r²SCAN; or the GGA PBEsol. With less exact exchange a trapped carrier tends to spread further. The cell has 144 sites, on r²SCAN's lattice from our DFT code, with the Γ point alone, a cutoff of 400 eV and the PAW files Al_GW, Hf_sv, N, O and Zr_sv_GW. The starting structure and the spin came from an earlier search over sites, shapes and spins, in r²SCAN and HSE06 in our DFT code. HSE06 relaxed it at that spin, aiming at forces under 0.05 eV/Å. Each method was then made self-consistent at that one structure and spin, from HSE06's orbitals. The contact term includes VASP's perturbative term for the core's polarisation at N and O, which VASP finds with a GGA's potential in every method. It leaves out the frozen core's polarisation at Al, Hf and Zr. No quadrupole coupling is given for Hf, as the field gradient there depends too much on the PAW file or on spin–orbit coupling. The calculation is scalar-relativistic, with no spin–orbit coupling, and so has no g shift and no orbital term. It has no vibrations either. Nuclear spins, moments and abundances are from EasySpin's table, after Stone (IAEA INDC(NDS)-0658 and 0650).", "lab_check": "For nuclei other than transition-metal guests' own, the method passed its check against 73 measured couplings of 45 centres: HSE06's median error in a coupling's size was 7%, with 65 within 30%. DD-PBE0's was 7%, r²SCAN's 10% and PBEsol's 19%. HSE06's median error in 16 measured quadrupole couplings' sizes was 8%, and 58 of 71 centres had the point group of their source's model. Signs weren't checked, and many of the measured values were read from abstracts or from others' tables. Another 8 measured centres have no finished calculation.", "known_error": "In tests in HSE06 on a few centres, the largest coupling of the atom with the most spin changed by up to 7% in a cell twice as large (5 centres, in SiC, AlN, Si₃N₄ and HfO₂), by up to 3% with a higher cutoff and finer grids (9 centres), and by under 1% when relaxed further (10). In the first two of those tests, weaker couplings changed by up to 11% and 6%. All of those were at the Γ point. For five more centres in smaller cells of InGaZnO₄, In₂O₃ and ZnO, three of them at a mean-value point, the higher cutoff and finer grids changed none by over 4%. In narrower gaps the spin reaches further, and the errors are larger: for Se⁺ in Si, in PBEsol, 512 sites on a mesh changed the nearest Si's coupling by about 20%, and a weaker one by over a factor of two. Each PAW file was tested on a few small radicals or free ions, against all-electron X2C in PySCF in the same functional, with the coupling's operator by our own code. Each isotope below has VASP's error in a for the worst test with s-like spin, and for the worst with pure p or d spin, whose a comes from polarisation alone, where there was such a test. Those errors are percentages of the all-electron HSE06 value, and a positive one lies on the side away from zero. With p or d spin, much of r²SCAN's and PBEsol's difference from HSE06 in a is this error in the core's treatment, so b and the atoms' spins compare the functionals more fairly. The field gradients weren't tested in that way. Quadrupole couplings of B, Zn, Ga, Ge and In may be somewhat off. Searching 61 defects again, with three times the random moves, found a lower state at 7 of their 183 stable charges (4%).", "definitions": "Couplings are for H = S·A·I, with the state's whole spin S, and include the sign of the isotope's magnetic moment. The isotropic part a is the contact term. The axial part b is half of the dipolar principal value of largest size, so an axial tensor has a + 2b along its axis and a − b across it. At g = 2, 28.0 MHz splits a line by 1 mT. Vzz is the electric field gradient's principal value of largest size, and η is |Vxx − Vyy|/|Vzz|. In the methods other than HSE06, b and Vzz are from the principal values whose axes lie nearest to HSE06's. An atom's spin is the net spin, in electrons, of all the space that is nearer to it than to any other atom, so a vacancy's is shared among its neighbours. The parts by angular momentum are those within its PAW sphere, which misses much of a diffuse orbital and can take in some of a neighbour's. Places are in Å from the defect's middle. They and the axes are in the Cartesian frame of the primitive cell below. A small v is a vacancy.", "notes": ["The quadrupole coupling of Al may be somewhat too small, through its PAW file.", "A small a of Zr is rough, and wasn't used in finding the point group. The couplings were calculated with VASP's fine grid doubled. "], "structure_in_HSE06": {"in_words": "One Al lies 0.49 Å from a 7-fold site of Hf, with 4 O at 1.81 to 2.00 Å and 1 N at 1.93 Å. One N lies between the sites, with 1 O at 1.40 Å, 1 Al at 1.93 Å and 1 Zr at 2.36 Å. A 3-fold site of O is empty, 2.47 Å from the Al and 1.11 Å from the N. Those two atoms are 1.93 Å apart.", "atoms_as_element_x_y_z_spin": ["Al 0.35 -1.16 0.75 0.00", "N 0.33 0.36 -0.43 0.81", "O 1.73 0.35 -0.45 0.10", "O -1.07 -1.91 1.58 0.00", "O 1.50 -2.26 1.71 0.00", "O 0.76 0.06 2.18 0.02", "O 1.21 -2.15 -0.76 0.01", "Zr -0.02 1.83 -2.24 -0.01", "O -1.37 2.92 -0.85 0.00", "Hf -2.57 1.88 0.49 0.00", "O -3.19 0.16 -0.34 0.00", "O 0.80 0.14 -2.99 0.03", "O -1.50 -2.00 -0.97 0.01", "O -1.84 0.79 2.11 0.00", "O 1.26 2.87 -0.89 0.00", "O -1.80 0.80 -2.86 0.00"]}, "spin_on_all_atoms_by_element": {"HSE06": {"Al": 0.0, "Hf": 0.01, "N": 0.81, "O": 0.18, "Zr": 0.0}, "DD-PBE0": {"Al": 0.0, "Hf": 0.01, "N": 0.8, "O": 0.19, "Zr": 0.0}, "r²SCAN": {"Al": -0.01, "Hf": 0.01, "N": 0.8, "O": 0.2, "Zr": 0.0}, "PBEsol": {"Al": 0.0, "Hf": 0.01, "N": 0.75, "O": 0.24, "Zr": 0.01}}, "isotopes": {"¹⁴N": {"I": "1", "γ/2π_MHz/T": 3.078, "Q_barn": 0.02044, "natural_abundance_percent": 99.632, "tests_on_radicals": {"with s-like spin": {"all_electron_a_in_HSE06_MHz": 127, "VASP's_error_percent": {"HSE06": 2, "r²SCAN": 13, "PBEsol": 5}}, "with pure p spin": {"all_electron_a_in_HSE06_MHz": 26.2, "VASP's_error_percent": {"HSE06": 6, "r²SCAN": 67, "PBEsol": 22}}, "VASP's_error_in_b_in_HSE06_percent": 3}}, "²⁷Al": {"I": "5/2", "γ/2π_MHz/T": 11.103, "Q_barn": 0.1466, "natural_abundance_percent": 100.0, "tests_on_radicals": {"with s-like spin": {"all_electron_a_in_HSE06_MHz": 640, "VASP's_error_percent": {"HSE06": -1, "r²SCAN": -5, "PBEsol": 0}}, "with pure p spin": {"all_electron_a_in_HSE06_MHz": -118, "VASP's_error_percent": {"HSE06": 4, "r²SCAN": 11, "PBEsol": -4}}, "VASP's_error_in_b_in_HSE06_percent": 0}}, "¹⁷O": {"I": "5/2", "γ/2π_MHz/T": -5.774, "Q_barn": -0.0256, "natural_abundance_percent": 0.038, "tests_on_radicals": {"with s-like spin": {"all_electron_a_in_HSE06_MHz": -275, "VASP's_error_percent": {"HSE06": 3, "r²SCAN": 15, "PBEsol": 6}}, "with pure p spin": {"all_electron_a_in_HSE06_MHz": -58.8, "VASP's_error_percent": {"HSE06": 5, "r²SCAN": 69, "PBEsol": 19}}, "VASP's_error_in_b_in_HSE06_percent": 2}}, "¹⁷⁷Hf": {"I": "7/2", "γ/2π_MHz/T": 1.728, "Q_barn": 3.37, "natural_abundance_percent": 18.6, "tests_on_radicals": {"with pure d spin": "none", "with s-like spin": {"all_electron_a_in_HSE06_MHz": 511, "VASP's_error_percent": {"HSE06": 10, "r²SCAN": 10, "PBEsol": 12}}, "VASP's_error_in_b_in_HSE06_percent": -7}}, "⁹¹Zr": {"I": "5/2", "γ/2π_MHz/T": -3.975, "Q_barn": -0.176, "natural_abundance_percent": 11.22, "tests_on_radicals": {"with pure d spin": {"all_electron_a_in_HSE06_MHz": 241, "VASP's_error_percent": {"HSE06": 16, "r²SCAN": 58}}, "with s-like spin": {"all_electron_a_in_HSE06_MHz": -255, "VASP's_error_percent": {"HSE06": -12, "r²SCAN": -9, "PBEsol": -10}}, "VASP's_error_in_b_in_HSE06_percent": 0}}}, "about_the_shells": "No symmetry was imposed on the runs. The approximate point group has those of the crystal's operations that keep the nearby atoms within 0.07 Å (0.2 Å in a flexible network, if its bonds match), and the main spins and their couplings within 15%, in HSE06 or on a mesh if one was run. Spins and tensors are averaged over it, since the supercell and its k-point often have less symmetry than the defect. Where they split like nuclei by more than that, the group found is too low. A shell is the nuclei of one element that lie about as far from the defect's middle and whose principal values match within about 5% of the largest, by symmetry or by chance. Its values are their mean, and its place, neighbours and axis are those of one of them. Only the defect's own atoms, those with the most spin and the most strongly coupled are given, and none that lies nearly as close to the defect's image in the next cell. The values are for one frozen structure, whose spin can be gathered on fewer atoms than ESR finds. A real centre that hops or tunnels between like distortions shows their average, and one on another of the host's sites may differ.", "approximate_point_group": "C1", "shells": [{"nucleus": "¹⁴N", "count": 1, "role": "the defect's own and the one with the most spin in HSE06", "place_Å": "0.33 0.36 -0.43", "neighbours": "1 O at 1.40 Å, 1 Al at 1.93 Å and 1 Zr at 2.36 Å", "spin_on_each_atom": {"HSE06": 0.813, "DD-PBE0": 0.804, "r²SCAN": 0.8, "PBEsol": 0.747}, "spin_in_its_sphere_in_HSE06": {"s": 0.022, "p": 0.547}, "isotropic_a_MHz": {"HSE06": 33.0, "DD-PBE0": 30.6, "r²SCAN": 58.9, "PBEsol": 21.6}, "core's_part_of_a_in_HSE06_MHz": -42.2, "axial_b_MHz": {"HSE06": 42.0, "DD-PBE0": 41.7, "r²SCAN": 42.4, "PBEsol": 38.1}, "principal_values_in_HSE06_MHz": [117, -10.1, -8.01], "axis_of_b_in_HSE06": "0.00 0.63 0.78", "quadrupole_coupling_eQVzz/h_MHz": {"HSE06": -6.7, "DD-PBE0": -6.65, "r²SCAN": -6.72, "PBEsol": -6.18}, "η_in_HSE06": 0.61}, {"nucleus": "²⁷Al", "count": 1, "role": "the defect's own", "place_Å": "0.35 -1.16 0.75", "from_the_nearest_atom_with_the_most_spin_Å": 1.93, "neighbours": "4 O at 1.81 to 2.00 Å and 1 N at 1.93 Å", "spin_on_each_atom": {"HSE06": -0.004, "DD-PBE0": -0.004, "r²SCAN": -0.006, "PBEsol": -0.003}, "spin_in_its_sphere_in_HSE06": {"s": -0.004, "p": -0.004}, "isotropic_a_MHz": {"HSE06": -33.4, "DD-PBE0": -32.5, "r²SCAN": -35.6, "PBEsol": -31.0}, "axial_b_MHz": {"HSE06": 0.71, "DD-PBE0": 0.72, "r²SCAN": 0.65, "PBEsol": 0.73}, "principal_values_in_HSE06_MHz": [-34.6, -33.6, -32.0], "axis_of_b_in_HSE06": "0.38 0.67 -0.64", "quadrupole_coupling_eQVzz/h_MHz": {"HSE06": -9.78, "DD-PBE0": -9.76, "r²SCAN": -9.48, "PBEsol": -9.68}, "η_in_HSE06": 0.52}, {"nucleus": "¹⁷O", "count": 1, "place_Å": "1.73 0.35 -0.45", "from_the_nearest_atom_with_the_most_spin_Å": 1.4, "neighbours": "1 N at 1.40 Å, 1 Hf at 2.15 Å and 1 Zr at 2.29 Å", "spin_on_each_atom": {"HSE06": 0.1, "DD-PBE0": 0.102, "r²SCAN": 0.102, "PBEsol": 0.116}, "spin_in_its_sphere_in_HSE06": {"s": 0.001, "p": 0.07}, "isotropic_a_MHz": {"HSE06": -8.23, "DD-PBE0": -7.33, "r²SCAN": -18.6, "PBEsol": -2.39}, "core's_part_of_a_in_HSE06_MHz": 13.3, "axial_b_MHz": {"HSE06": -19.2, "DD-PBE0": -19.4, "r²SCAN": -18.6, "PBEsol": -20.3}, "principal_values_in_HSE06_MHz": [-46.7, 12.9, 9.14], "axis_of_b_in_HSE06": "0.02 0.62 0.79", "quadrupole_coupling_eQVzz/h_MHz": {"HSE06": -11.7, "DD-PBE0": -11.6, "r²SCAN": -11.7, "PBEsol": -10.8}, "η_in_HSE06": 0.55}, {"nucleus": "¹⁷⁷Hf", "count": 1, "place_Å": "2.90 1.94 0.41", "from_the_nearest_atom_with_the_most_spin_Å": 3.13, "neighbours": "7 O at 2.08 to 2.29 Å", "spin_on_each_atom": {"HSE06": 0.008, "DD-PBE0": 0.008, "r²SCAN": 0.008, "PBEsol": 0.01}, "spin_in_its_sphere_in_HSE06": {"s": 0.001, "p": 0.001, "d": 0.006}, "isotropic_a_MHz": {"HSE06": 24.0, "DD-PBE0": 24.6, "r²SCAN": 25.0, "PBEsol": 27.2}, "axial_b_MHz": {"HSE06": 2.13, "DD-PBE0": 2.21, "r²SCAN": 2.08, "PBEsol": 2.69}, "principal_values_in_HSE06_MHz": [28.3, 21.9, 21.8], "axis_of_b_in_HSE06": "0.61 0.76 0.24"}, {"nucleus": "⁹¹Zr", "count": 1, "place_Å": "2.51 -0.91 -2.20", "from_the_nearest_atom_with_the_most_spin_Å": 3.08, "neighbours": "7 O at 2.04 to 2.30 Å", "spin_on_each_atom": {"HSE06": 0.009, "DD-PBE0": 0.009, "r²SCAN": 0.01, "PBEsol": 0.012}, "spin_in_its_sphere_in_HSE06": {"s": 0.003, "p": 0.001, "d": 0.005}, "isotropic_a_MHz": {"HSE06": -18.3, "DD-PBE0": -19.0, "r²SCAN": -18.0, "PBEsol": -22.1}, "axial_b_MHz": {"HSE06": -2.42, "DD-PBE0": -2.51, "r²SCAN": -2.41, "PBEsol": -3.09}, "principal_values_in_HSE06_MHz": [-23.1, -15.9, -15.8], "axis_of_b_in_HSE06": "-0.30 0.59 0.75", "quadrupole_coupling_eQVzz/h_MHz": {"HSE06": -41.7, "DD-PBE0": -41.8, "r²SCAN": -40.6, "PBEsol": -41.9}, "η_in_HSE06": 0.39}, {"nucleus": "¹⁷O", "count": 1, "place_Å": "0.80 0.14 -2.99", "from_the_nearest_atom_with_the_most_spin_Å": 2.61, "neighbours": "2 Zr at 2.03 to 2.15 Å and 1 Hf at 2.09 Å", "spin_on_each_atom": {"HSE06": 0.028, "DD-PBE0": 0.029, "r²SCAN": 0.032, "PBEsol": 0.039}, "spin_in_its_sphere_in_HSE06": {"s": 0.001, "p": 0.024}, "isotropic_a_MHz": {"HSE06": -9.24, "DD-PBE0": -9.0, "r²SCAN": -11.1, "PBEsol": -8.17}, "core's_part_of_a_in_HSE06_MHz": 3.89, "axial_b_MHz": {"HSE06": -4.96, "DD-PBE0": -5.11, "r²SCAN": -5.6, "PBEsol": -6.25}, "principal_values_in_HSE06_MHz": [-19.2, -4.41, -4.15], "axis_of_b_in_HSE06": "-0.38 -0.31 0.87", "quadrupole_coupling_eQVzz/h_MHz": {"HSE06": 1.69, "DD-PBE0": 1.64, "r²SCAN": 1.52, "PBEsol": 1.36}, "η_in_HSE06": 0.32}, {"nucleus": "¹⁷O", "count": 1, "place_Å": "0.76 0.06 2.18", "from_the_nearest_atom_with_the_most_spin_Å": 2.66, "neighbours": "1 Al at 1.92 Å and 2 Zr at 2.05 to 2.14 Å", "spin_on_each_atom": {"HSE06": 0.018, "DD-PBE0": 0.019, "r²SCAN": 0.021, "PBEsol": 0.024}, "spin_in_its_sphere_in_HSE06": {"s": 0.001, "p": 0.014}, "isotropic_a_MHz": {"HSE06": -5.53, "DD-PBE0": -5.41, "r²SCAN": -6.76, "PBEsol": -4.8}, "core's_part_of_a_in_HSE06_MHz": 2.32, "axial_b_MHz": {"HSE06": -3.23, "DD-PBE0": -3.31, "r²SCAN": -3.69, "PBEsol": -3.92}, "principal_values_in_HSE06_MHz": [-12.0, -2.39, -2.22], "axis_of_b_in_HSE06": "0.32 -0.27 0.91", "quadrupole_coupling_eQVzz/h_MHz": {"HSE06": 1.73, "DD-PBE0": 1.69, "r²SCAN": 1.61, "PBEsol": 1.52}, "η_in_HSE06": 0.69}, {"nucleus": "⁹¹Zr", "count": 1, "place_Å": "-0.02 1.83 -2.24", "from_the_nearest_atom_with_the_most_spin_Å": 2.36, "neighbours": "6 O at 2.03 to 2.22 Å and 1 N at 2.36 Å", "spin_on_each_atom": {"HSE06": -0.009, "DD-PBE0": -0.009, "r²SCAN": -0.011, "PBEsol": -0.008}, "spin_in_its_sphere_in_HSE06": {"s": -0.002, "d": -0.007}, "isotropic_a_MHz": {"HSE06": 8.51, "DD-PBE0": 7.9, "r²SCAN": 9.18, "PBEsol": 7.61}, "axial_b_MHz": {"HSE06": 0.49, "DD-PBE0": 0.45, "r²SCAN": 0.52, "PBEsol": 0.36}, "principal_values_in_HSE06_MHz": [9.48, 8.09, 7.95], "axis_of_b_in_HSE06": "-0.16 -0.50 0.85", "quadrupole_coupling_eQVzz/h_MHz": {"HSE06": -30.7, "DD-PBE0": -30.5, "r²SCAN": -30.0, "PBEsol": -28.9}, "η_in_HSE06": 0.7}], "agreement_between_methods": {"about": "Each is against HSE06. The overlap is 1 − Σ|s − s′|/Σ(|s| + |s′|) over all atoms, and is 1 where their spins are the same. The counts and the mean are over the shells above that have a principal value of 5 MHz or more in HSE06, and the mean is of the changes' sizes, in the principal value whose axis lies nearest to that of HSE06's largest. DD-PBE0 has nearly HSE06's share of exact exchange in this host, so their agreement is little test.", "DD-PBE0": {"overlap_of_the_atoms'_spins": 0.99, "shells_with_the_same_sign_of_a": "8 of 8", "same_strongest_shell": true, "mean_change_in_the_largest_principal_value_percent": 3}, "r²SCAN": {"overlap_of_the_atoms'_spins": 0.98, "shells_with_the_same_sign_of_a": "8 of 8", "same_strongest_shell": true, "mean_change_in_the_largest_principal_value_percent": 12}, "PBEsol": {"overlap_of_the_atoms'_spins": 0.94, "shells_with_the_same_sign_of_a": "8 of 8", "same_strongest_shell": true, "mean_change_in_the_largest_principal_value_percent": 12}}, "host_crystal": {"space_group": "Pc", "primitive_cell_Å": ["0.0000 5.0511 0.0000", "-0.0077 0.0000 5.0781", "5.2654 0.0000 -0.0080"], "supercell_matrix": [[-2, 1, -1], [1, -2, -1], [-1, -2, 1]], "nearest_image_Å": 12.5}, "run_times": ["a rough start in PBEsol or PBEsol+U, an HSE06 relaxation, and the couplings in HSE06 and then in the three other methods, in VASP (144 atoms): 9,812 s on 16 vCPUs (Intel Xeon)."]}